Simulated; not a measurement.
{"formula": "PtAu14Zn", "space_group": "Amm2", "property": "Bader charges", "method": {"name": "r²SCAN, with Bader's analysis of the density", "program": "our DFT code", "known_error": "In our tests on over 100 crystals, our DFT code's and VASP's mean charges of an element differed by 0.01 e in the median, and by about 0.3 e at most, in perchlorates, where our DFT code's match a calculation with all the electrons."}, "notes": ["Sites are numbered by element in the order of the structure's list, and are given only where an element's atoms differ by 0.05 e or more.", "A Bader charge is not an oxidation state: in a salt it's usually smaller, and in an alloy it also counts how the atoms share the space.", "Our own script averages the atoms' charges, and gives any maximum of the density on a bond between two like atoms of a non-metal or metalloid to those atoms.", "Electrons between the atoms, as in an electride, count as an atom's unless the density has a maximum there.", "The values leave out spin–orbit coupling."], "values": {"mean_charges_e": {"Pt": -0.24, "Au": -0.03, "Zn": 0.72}, "charges_of_unlike_sites_e": {"Au1": -0.02, "Au2": -0.01, "Au3": -0.03, "Au4": 0.01, "Au5": -0.1, "Au6": -0.01, "Au7": -0.05}, "mean_basin_volumes_Å3": {"Pt": 18.1, "Au": 17.5, "Zn": 11.5}}, "structure": {"cell": {"a": 9.61, "b": 5.749, "c": 9.953}, "sites": [["Pt", "2a", 0, 0, 0], ["Au", "2b", 0.5, 0, 0.1658], ["Au", "2b", 0.5, 0, 0.6653], ["Au", "4c", 0.247, 0, 0.3332], ["Au", "4c", 0.25, 0, 0.8325], ["Au", "4d", 0, 0.2494, 0.2526], ["Au", "4e", 0.5, 0.2489, 0.417], ["Au", "8f", 0.2418, 0.2482, 0.5809], ["Zn", "2a", 0, 0, 0.4998]], "relaxed_in": "r²SCAN", "starting_structure": "a calculated one from the Alexandria database"}, "ground_state": {"method": "r²SCAN", "program": "our DFT code", "energy_above_hull_meV_per_atom": 42, "magnetic_order": "none"}, "run_times": {"this_property": ["Our DFT code, r²SCAN single point with Bader charges (16 atoms, 864 k-points): 2.2 min on 16 vCPUs (Intel Xeon)."]}}